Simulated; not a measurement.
{"formula": "CaHBr", "space_group": "P4/nmm", "property": "one free layer's structure and bands, and the energy to peel it off the crystal", "method": {"name": "r²SCAN+rVV10, with HSE06 for the gap that is marked so", "program": "dft", "known_error": "In our tests its exfoliation energies lay within the wide scatter of measurements for three crystals and 35% under the one measurement for a fourth, the gaps of 11 monolayers were on average a fifth narrower than tunnelling spectra give on a substrate (which itself narrows them), and the ionisation energies of three dichalcogenides were within 0.15 eV of the usual values on a substrate, so that with the narrow gaps their affinities came out 0.4 to 0.6 eV too large, while wide-gap BN's ionisation energy was 1.5 eV too small. Those tests were all without HSE06."}, "notes": ["The layer's values leave out spin–orbit coupling.", "The shortest contact between the crystal's layers is Br–Br.", "The layer was relaxed with about 14 Å of vacuum between its images, keeping its symmetry, and wasn't tested for distortions or unstable vibrations. Its cell is converged to about 0.3% by its stress, with any steps made between relaxations in fixed cells.", "The space group and the ground state are the bulk crystal's, as are the sizes of the errors in the later notes, though their warnings about the method hold for the layer too.", "The remaining notes are on the crystal's structure and ground state.", "The gap in r²SCAN+rVV10 is typically 20 to 30% too narrow, by our tests."], "caution": "Some of these results are doubtful; see the notes after them.", "structure": {"free_layer": {"layer_group_in_its_standard_setting": "p4/nmm", "cell": {"a": 3.793, "b": 3.793, "gamma": 90.0}, "columns": ["element", "x", "y", "height_Å"], "atoms": [["Ca", 0.5, 0.5, -1.298], ["Ca", 0.0, 0.0, 1.298], ["H", 0.0, 0.5, 0.0], ["H", 0.5, 0.0, 0.0], ["Br", 0.0, 0.0, -2.661], ["Br", 0.5, 0.5, 2.661]], "relaxed_in": "r²SCAN+rVV10"}, "bulk_crystal": {"origin_choice": 2, "cell": {"a": 3.834, "c": 7.868}, "sites": [["Ca", "2c", 0.25, 0.25, 0.1638], ["H", "2a", 0.75, 0.25, 0], ["Br", "2c", 0.25, 0.25, 0.6699]], "relaxed_in": "r²SCAN+rVV10", "starting_structure": "a measured one from the Crystallography Open Database"}}, "values": {"exfoliation_energy_meV_per_Å2": 17.1, "exfoliation_energy_meV_per_atom": 42, "layer_band_gap_eV": 4.68, "layer_gap_is_direct": true, "layer_valence_top_at": "Γ", "layer_conduction_bottom_at": "Γ", "layer_band_gap_hse06_eV": 5.4, "layer_ionisation_energy_eV": 7.11, "layer_electron_affinity_eV": 2.44, "layer_magnetic_order": "none", "layer_thickness_between_outermost_nuclei_Å": 5.32, "layer_strain_when_freed_percent": -1.1, "layer_spacing_in_the_crystal_Å": 7.87, "shortest_contact_between_layers_Å": 3.81}, "ground_state": {"method": "r²SCAN+rVV10", "program": "dft", "energy_above_hull_meV_per_atom": 0, "magnetic_order": "none"}, "notes_on_the_results": {"notes": ["Where the edges lie is less sure than the gap, since other valleys may come close.", "In HSE06, by the DFT code, at the same positions and without spin–orbit coupling, the layer's gap is 5.40 eV, direct or nearly so. The crystal's gap in HSE06 is 5.19 eV."]}, "run_times": {"this_property": ["r²SCAN+rVV10 single point, 4 runs (6 atoms): from 5 s (36 k-points, cell with vacuum) to 8 s (144 k-points) on 4 vCPUs (AMD EPYC), summing to 26 s.", "r²SCAN+rVV10 relaxation in a fixed cell, 3 runs (6 atoms, 36 k-points, cell with vacuum, 5 steps): 6 to 11 s each on 4 vCPUs (AMD EPYC), summing to 25 s.", "r²SCAN+rVV10 single point with band energies, 2 runs (6 atoms, 36 k-points, cell with vacuum): 8 s (bands at 14 k-points) and 15 s (bands at 40 k-points) on 4 vCPUs (AMD EPYC).", "HSE06 single point with band energies, 2 runs (6 atoms): 6 s (75 k-points, bands at 3 k-points) and 10 s (25 k-points, bands at 4 k-points, cell with vacuum) on 16 vCPUs (AMD EPYC).", "Together these used 9.2 vCPU-minutes."]}}